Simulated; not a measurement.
{"molecule": "RhCp(CO)", "what": "The cross section and rate for the ionisation of carbonyl(cyclopentadienyl)rhodium by electrons, with its polarisability, in the gas", "formula": "C6H5ORh", "ligands": {"Cp": "cyclopentadienyl", "CO": "carbonyl"}, "about": "Each species is calculated as one molecule in vacuum, in its lowest form found. Molecules are chosen to fill series, and some have never been made.", "series": ["The ions of MCp(CO), in the gas", "The ions of Rh(CO)X, in the gas", "The ions of RhCpL (L neutral), in the gas", "The ions of RhCp(CO)ₙ, in the gas"], "method": {"structure": "The lowest form found of the neutral, a singlet, from starts that the learned potential OrbMol-v2 proposed. It was relaxed in ωB97X-D3(BJ), in PySCF.", "cross_section": "The binary-encounter-Bethe (BEB) model of Kim and Rudd (Phys. Rev. A 50, 3954), a formula with no fitted constant, on the binding and kinetic energies of Hartree–Fock orbitals from PySCF 2.15.1. Those are in def2-TZVP. The level with the largest share (88%) of the orbital that ωB97X-D3(BJ)'s ion lacks is moved to ωB97M-V's vertical ionisation energy, as is any that lies above that, and the others keep Hartree–Fock's energies, which are often too deep. The rates depend strongly on those levels, so they're rougher than the peak. It's the total over all the ions that a collision gives, but leaves out excitation followed by autoionisation. Orbitals of like energies are listed together. Atoms beyond Ne have that basis uncontracted, and SBKJC core potentials, after Huo and Kim (Chem. Phys. Lett. 319, 576). Ionisation from those cores is left out.", "on_G₀W₀'s_levels": "The same sum, on ωB97X-D3(BJ)'s orbitals in that basis, with their binding energies from PySCF's G₀W₀ (density-fitted, by analytic continuation), and with no level moved. Each estimates a band of the photoelectron spectrum, without spin–orbit coupling, though beyond about 20 eV a real band often breaks up into satellites. Levels that DFT puts deeper than 40 eV only keep DFT's energies, and are marked so. A level's make-up is Löwdin's, in the free atoms' orbitals.", "dipole_and_polarisability": "ωB97M-V without its VV10 term, in PySCF, with all electrons in x2c-TZVPPall and diffuse functions. The polarisability is the electronic part alone, from the dipole in small static fields."}, "checks_against_measurements": ["On 1 measured peak cross section of a transition metal's compound, BEB on Hartree–Fock's levels is off by 0.30 Å² (2.0%), but that is too few to judge. BEB on G₀W₀'s levels is off by 9.7%.", "The rates, and the cross sections away from the peak, aren't checked.", "On 23 measured first photoelectron bands of transition metals' compounds (mostly closed shells), G₀W₀ is off by a mean of 0.25 eV (2.6%) and at most 0.7 eV, which passes the limit of 5% that was set beforehand. Their deeper levels aren't checked.", "On 16 measured polarisabilities (of hydrides, halides, three metallocenes and OsO4), ωB97M-V is off by a mean of 0.31 Å³ (3.6%), which passes the limit of 6% that was set beforehand, as do its trends. It had no case like this one, so this counts as unchecked."], "doubts": ["Some of these results are doubtful; see the notes after them."], "vertical_ionisation_energy_eV": {"ωB97M-V": 6.98, "PBE0-D3(BJ)": 6.93, "r²SCAN-D4": 6.89, "B2GP-PLYP-D3(BJ)": 7.02, "CCSD(T)": 7.03}, "Hartree–Fock_orbitals_[binding_eV,kinetic_eV,electrons]": [[7.3, 42.8, 2, "moved to the ionisation energy"], [9.3, 46.7, 2], [10.6, 56.9, 2], [10.7, 71.2, 2], [11.5, 55.5, 2], [11.6, 68.8, 2], [14.3, 32.1, 2], [14.5, 36.5, 4], [15.1, 34.2, 2], [15.7, 34.5, 2], [16.9, 52.2, 4], [17.6, 51.2, 2], [19.5, 26.9, 2], [20.3, 35.9, 4], [21.5, 67.4, 2], [26.3, 41.3, 4], [32.0, 38.3, 2], [40.4, 77.1, 2], [63.9, 64.7, 6], [101.3, 43.1, 2], [306.5, 436.0, 12], [561.5, 794.4, 2]], "BEB_cross_section_Å²": {"8 eV": 0.26, "10 eV": 0.856, "12 eV": 1.79, "15 eV": 3.54, "20 eV": 7.07, "30 eV": 12.7, "50 eV": 17.6, "70 eV": 18.8, "100 eV": 18.6, "200 eV": 15.2, "500 eV": 9.13, "1000 eV": 5.6}, "its_peak": {"eV": 79, "Å²": 18.9}, "BEB_rate_coefficient_for_Maxwellian_electrons_m³_per_s": {"kT = 2 eV": {"value": 1.1e-15, "with_the_methods'_highest_and_lowest_ionisation_energies": [1.1e-15, 1.1e-15]}, "kT = 3 eV": {"value": 5.9e-15, "with_the_methods'_highest_and_lowest_ionisation_energies": [5.8e-15, 6e-15]}, "kT = 5 eV": {"value": 3e-14, "with_the_methods'_highest_and_lowest_ionisation_energies": [2.9e-14, 3e-14]}, "kT = 10 eV": {"value": 1.3e-13, "with_the_methods'_highest_and_lowest_ionisation_energies": [1.3e-13, 1.4e-13]}}, "on_G₀W₀'s_levels": {"G₀W₀_levels_[binding_eV,kinetic_eV,electrons,make-up]": [[6.9, 51.7, 2, "55% C 2p, 38% Rh 4d"], [7.9, 62.5, 2, "76% Rh 4d"], [8.6, 69.5, 2, "88% Rh 4d"], [9.4, 65.7, 2, "74% Rh 4d"], [10.1, 48.3, 4, "52% C 2p, 41% Rh 4d"], [13.4, 36.7, 6, "76% C 2p"], [13.8, 33.0, 2, "75% C 2p"], [14.3, 35.4, 2, "66% C 2p, 25% H 1s"], [15.1, 52.7, 6, "51% O 2p, 30% C 2p"], [17.8, 27.5, 2, "53% C 2p, 28% H 1s"], [18.2, 36.6, 2, "48% C 2p, 25% C 2s"], [18.2, 49.3, 2, "30% C 2p, 25% C 2s"], [18.3, 53.1, 2, "26% C 2s, 24% C 2p"], [22.8, 42.2, 4, "55% C 2s, 29% C 2p"], [27.1, 39.0, 2, "62% C 2s, 25% C 2p"], [33.8, 78.2, 2, "58% O 2s"], [55.9, 65.3, 4, "99% Rh 4p", "DFT's"], [56.9, 64.8, 2, "97% Rh 4p", "DFT's"], [89.5, 43.8, 2, "96% Rh 4s", "DFT's"], [280.6, 435.5, 12, "99% C 1s", "DFT's"], [524.5, 793.7, 2, "100% O 1s", "DFT's"]], "BEB_cross_section_Å²": {"8 eV": 0.269, "10 eV": 1.23, "12 eV": 2.7, "15 eV": 5.04, "20 eV": 9.55, "30 eV": 16.0, "50 eV": 21.3, "70 eV": 22.4, "100 eV": 21.9, "200 eV": 17.7, "500 eV": 10.5, "1000 eV": 6.43}, "its_peak": {"eV": 75, "Å²": 22.5}, "BEB_rate_coefficient_for_Maxwellian_electrons_m³_per_s": {"kT = 2 eV": 1.5e-15, "kT = 3 eV": 8.2e-15, "kT = 5 eV": 4e-14, "kT = 10 eV": 1.7e-13}, "agreement": "Its first level, at 6.86 eV, is 2% below ωB97M-V's vertical ionisation energy. Its peak is 19% above that on Hartree–Fock's levels, and its rate at kT = 3 eV is 40% above theirs."}, "in_ωB97M-V": {"dipole_moment_D": 2.04, "mean_polarisability_Å³": 15.4}, "atoms_in_ωB97X-D3(BJ)_Å": "Rh 0.000 0.000 0.000; C 1.696 1.451 -0.589; C 0.464 2.120 -0.666; C -0.147 2.004 0.646; C 0.820 1.429 1.562; C 1.914 1.026 0.782; H 2.394 1.294 -1.412; H 0.026 2.593 -1.542; H -1.100 2.448 0.935; H 0.693 1.297 2.635; H 2.800 0.500 1.140; C -1.761 -0.551 0.103; O -2.862 -0.876 0.172", "notes_on_the_results": {"doubts": ["The methods disagree on the spin of RhCp(CO): the triplet is lower in r²SCAN-D4, by up to 0.03 eV. The relaxed RhCp(CO) is taken as the singlet in every method."]}, "run_times": ["ωB97X-D3(BJ) relaxations of a neutral species, with its vibrations, and its single points in four functionals and with spin–orbit coupling, and its ions at that structure, its Hartree–Fock orbitals and its dipole in small fields, in PySCF (13 atoms): 1,160 s on 8 vCPUs (AMD EPYC).", "a repeat of a neutral's Hartree–Fock orbitals, in PySCF (13 atoms): 11 s on 16 vCPUs (AMD EPYC).", "ωB97X-D3(BJ) single points of a neutral and its cation, with the neutral's Hartree–Fock orbitals and G0W0 levels, in PySCF (13 atoms): 318 s on 8 vCPUs (AMD EPYC)."]}